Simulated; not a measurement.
{"formula": "La2Pd3PtSn2", "space_group": "P3m1", "property": "band gap", "method": {"name": "HSE06, without phonons or spin–orbit coupling", "program": "dft", "known_error": "In our tests HSE06 closed several narrow gaps, of up to 0.3 eV, and an optical one of 0.75 eV. A zero can also be false where the real crystal has a lower symmetry."}, "values": {"band_gap_eV": 0.0, "band_gap_with_spin_orbit_eV": null}, "structure": {"cell": {"a": 4.635, "c": 9.545}, "sites": [["La", "1a", 0, 0, 0], ["La", "1b", "1/3", "2/3", 0.4961], ["Pd", "1a", 0, 0, 0.3268], ["Pd", "1a", 0, 0, 0.6749], ["Pd", "1b", "1/3", "2/3", 0.8169], ["Pt", "1b", "1/3", "2/3", 0.1735], ["Sn", "1c", "2/3", "1/3", 0.2464], ["Sn", "1c", "2/3", "1/3", 0.746]], "relaxed_in": "r²SCAN", "starting_structure": "a calculated one from the Open Quantum Materials Database"}, "ground_state": {"method": "r²SCAN", "program": "dft", "energy_above_hull_meV_per_atom": 38, "band_gap_eV": 0.0, "band_gap_with_spin_orbit_eV": 0.0, "magnetic_order": "none"}, "notes_on_the_results": {"notes": ["HSE06 with spin–orbit coupling wasn't run, since so plain a metal would have no gap with it either."]}, "run_times": {"this_property": ["HSE06 single point with band energies (8 atoms, 108 k-points, bands at 9 k-points): 50 s on 16 vCPUs (AMD EPYC)."]}}